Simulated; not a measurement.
{"formula": "CaIn5Al", "space_group": "P4/mmm", "property": "optical response and colour of a metal", "method": {"name": "r²SCAN", "program": "dft", "known_error": "In our tests on 21 metals, its reflectance near 633 nm missed the measured one by 4 percentage points in the median, but by 19 to 28 in copper, TiN and AuAl₂, and in an earlier test by 38 in VN."}, "notes": ["The spectrum is that of independent particles, without local fields or spin–orbit coupling. The free electrons' damping isn't calculated, but taken as 0.1 eV. The transitions between bands are smeared by 0.1 eV, and their lifetimes, which would smooth peaks and dips, are left out.", "A reflectance is a flat surface's at normal incidence, and the colour is that of its mirror reflection in daylight. They and ε are means over polarisations. The film is free-standing and has that mean ε, and the sunlight is AM1.5G. The sphere is far smaller than the wavelength, and a value for a range is a mean over photon energy.", "The lowest plasmon is taken as the first energy at which ε₁ rises through zero with an ε₂ under 2, or under 5 if that zero is sharp. The strongest peak of energy loss can lie far higher. Over 8 eV ε₁ often grazes zero, so the plasmon can be many eV wide, and another zero could have counted. Its energy hasn't been tested against measurement."], "values": {"unscreened_plasma_energy_of_free_electrons_eV": 6.77, "least_unscreened_plasma_energy_over_polarisations_eV": 6.59, "polarisation_of_plasmon_and_onset": "none, as they are those of the mean ε", "lowest_plasmon_eV": 11.52, "interband_onset_eV": null, "reflectance_percent": {"450 nm": 71, "550 nm": 72, "633 nm": 79, "650 nm": 80}, "permittivity_at_633_nm": {"ε1": -21, "ε2": 15}, "interband_ε2": {"0.5 eV": 116, "0.75 eV": 52, "1 eV": 46, "1.25 eV": 39, "1.5 eV": 28, "2 eV": 14, "3 eV": 12, "5 eV": 2.8}, "plasmonic_quality_−ε1/ε2_at_633_nm": 1.4, "colour_CIELAB": {"L*": 88, "a*": 3, "b*": 2, "C*": 4}, "sunlight_absorbed_by_an_opaque_piece_percent": 21, "daylight_through_a_10_nm_film_percent": 23, "width_of_hyperbolic_range_eV": 0.0, "absorption_of_a_small_sphere_in_water_um2_per_um3": {"400 to 700 nm": 12, "700 to 1350 nm": 2.1}, "mean_interband_ε2_from_800_to_2500_nm": 50}, "structure": {"cell": {"a": 4.864, "c": 7.571}, "sites": [["Ca", "1a", 0, 0, 0], ["In", "1c", 0.5, 0.5, 0], ["In", "4i", 0, 0.5, 0.2927], ["Al", "1b", 0, 0, 0.5]], "relaxed_in": "r²SCAN", "starting_structure": "a calculated one from the Alexandria database"}, "ground_state": {"method": "r²SCAN", "program": "dft", "energy_above_hull_meV_per_atom": 63, "magnetic_order": "none"}, "notes_on_the_results": {"notes": ["The free electrons' plasma energy is 6.77 eV (6.9 across c and 6.6 along c). With the transitions between bands, the lowest plasmon lies at 11.52 eV, where the mean ε₁ rises through zero and ε₂, with the free electrons' part, is 0.14.", "The mean ε₂ of the transitions between bands is already over 1 at 0.3 eV, the lowest energy that is looked at, so no onset is given. A clear window, in which it stays under 1 just above the plasmon, is looked for only where the plasmon lies under 5 eV.", "The absorption of a small sphere of it in water has no strong, clear peak between 0.5 and 5 eV, but rises to 103 μm² per μm³ by 5 eV. The sphere's plasmon needs ε₁ near −3.5 and a small ε₂."]}, "run_times": {"this_property": ["r²SCAN single point with independent-particle optics (7 atoms, 384 k-points, 192-point k-mesh for the optics, 95 bands, k·p interpolation between the k-points): 61 s on 4 vCPUs (AMD EPYC)."]}}